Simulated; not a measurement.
{"formula": "Mn3FeIr4", "space_group": "Pmmm", "property": "Bader charges", "method": {"name": "r²SCAN, with Bader's analysis of the density", "program": "our DFT code", "known_error": "In our tests on over 100 crystals, our DFT code's and VASP's mean charges of an element differed by 0.01 e in the median, and by about 0.3 e at most, in perchlorates, where our DFT code's match a calculation with all the electrons."}, "notes": ["Sites are numbered by element in the order of the structure's list, and are given only where an element's atoms differ by 0.05 e or more.", "A Bader charge is not an oxidation state: in a salt it's usually smaller, and in an alloy it also counts how the atoms share the space.", "Our own script averages the atoms' charges, and gives any maximum of the density on a bond between two like atoms of a non-metal or metalloid to those atoms.", "Electrons between the atoms, as in an electride, count as an atom's unless the density has a maximum there.", "The values leave out spin–orbit coupling.", "The remaining notes are on the crystal's structure and ground state.", "r²SCAN puts the magnetic metals Cr, Fe and Co too low in energy beside many of their compounds, so one that has been made can seem unstable, most of all where that element is among its competing phases.", "r²SCAN can give a metal moments that are too large, or that the real one lacks, and can choose the wrong order.", "r²SCAN's large moments on Mn made several metals' volumes over 5% too large in our tests."], "structure": {"cell": {"a": 3.571, "b": 3.89, "c": 7.781}, "sites": [["Mn", "1a", 0, 0, 0], ["Mn", "2r", 0, 0.5, 0.2502], ["Fe", "1c", 0, 0, 0.5], ["Ir", "1f", 0.5, 0.5, 0], ["Ir", "1h", 0.5, 0.5, 0.5], ["Ir", "2s", 0.5, 0, 0.2525]], "relaxed_in": "r²SCAN", "starting_structure": "a calculated one from the Alexandria database"}, "values": {"mean_charges_e": {"Mn": 0.87, "Fe": 0.71, "Ir": -0.83}, "charges_of_unlike_sites_e": {"Ir1": -0.87, "Ir2": -0.79, "Ir3": -0.83}, "mean_basin_volumes_Å3": {"Mn": 9.5, "Fe": 9.7, "Ir": 17.5}}, "ground_state": {"method": "r²SCAN", "program": "our DFT code", "energy_above_hull_meV_per_atom": 30, "magnetic_order": "ferrimagnetic"}, "run_times": {"this_property": ["Our DFT code, r²SCAN single point with Bader charges (8 atoms, 800 k-points, spin-polarised): 47 s on 16 vCPUs (Intel Xeon)."]}}